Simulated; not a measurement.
{"formula": "CsBePO4", "space_group": "Pnma", "property": "orbital make-up of the electronic states", "method": {"name": "r²SCAN, with Löwdin's projections of the states", "program": "our DFT code", "known_error": "In our tests on 61 crystals, our DFT code and VASP agreed within 0.05 eV on a centre and 1 point on a share nine times in ten, but another choice of orbitals often changes a share by 10 to 60% of itself, and typically moves a centre by 0.1 eV, or by 0.3 for an early metal's d and 0.7 for a metal's p."}, "notes": ["Our DFT code projects the states on free atoms' orbitals, made orthogonal by Löwdin's method, and our own script averages over energy, so counts and shares are approximate.", "A shell's centre is the mean energy of the middle 80% of its filled states, over all its element's atoms, and its marks are the means around their 10% and 90% points. Its count includes its share of the bonds, so a formally empty shell has one too.", "What a shell has below the lowest energy that is counted, as in the 2s bands of N, O and F, is left out, so its count can be short.", "Energies are from the valence-band top, and states are counted down to −12 eV, or −17 for Cs 5p. A shell may have gaps between its marks, so its centre is a mean and needn't be a level. Weight in a distant band can pull a mark far out, and the centre too.", "The shares of the highest filled and the lowest empty state are means over any states that are degenerate with them. Those within 0.3 eV can differ, since a flatter band nearby can outweigh that state.", "The empty d shell of Cs isn't projected on, so the other atoms' shares take in part of that weight.", "These states are calculated without spin–orbit coupling, which would split Cs 5p.", "The remaining notes are on the crystal's structure and ground state.", "The gap in r²SCAN is typically 20 to 30% too narrow, by our tests."], "caution": "Some of these results are doubtful; see the notes after them.", "values": {"filled_shells": {"Cs 5p": {"electrons_per_atom": 5.9, "centre_eV": -6.3, "lower_mark_eV": -6.7, "upper_mark_eV": -4.8}, "P 3p": {"electrons_per_atom": 1.1, "centre_eV": -5.42, "lower_mark_eV": -6.8, "upper_mark_eV": -2.5}, "O 2p": {"electrons_per_atom": 5.1, "centre_eV": -2.88, "lower_mark_eV": -6.9, "upper_mark_eV": -0.5}}, "shares_within_0.3_eV_of_the_valence_band_top_percent": {"O 2p": 99, "the rest": 1}, "shares_within_0.3_eV_of_the_conduction_band_bottom_percent": {"O 2p": 2, "the rest": 98}, "shares_of_the_highest_filled_state_percent": {"O 2p": 99, "the rest": 1}, "shares_of_the_lowest_empty_state_percent": {"the rest": 100}}, "structure": {"cell": {"a": 8.682, "b": 5.152, "c": 8.885}, "sites": [["Cs", "4c", 0.0069, 0.25, 0.1992], ["Be", "4c", 0.3243, 0.25, 0.911], ["P", "4c", 0.1841, 0.25, 0.583], ["O", "4c", 0.0093, 0.25, 0.5972], ["O", "4c", 0.2572, 0.25, 0.7394], ["O", "8d", 0.2394, 0.0077, 0.4973]], "relaxed_in": "r²SCAN", "starting_structure": "a measured one from the Crystallography Open Database"}, "ground_state": {"method": "r²SCAN", "program": "our DFT code", "energy_above_hull_meV_per_atom": 0, "magnetic_order": "none"}, "notes_on_the_results": {"notes": ["The highest energy at which Cs 5p holds most of the states is −6.04 eV, with no empty range between that and the next filled states.", "The rest of the states lies in shells that aren't named, such as most elements' outer s, or in no orbital, as between the atoms. At the conduction-band bottom it is so large that the named shells are a poor description. Most metals' empty p shells aren't projected on, so their neighbours' counts and shares take in part of that weight."]}, "run_times": {"this_property": ["Our DFT code, r²SCAN single point with density of states (28 atoms, 45 k-points, 539-point k-mesh for the density of states): 26 s on 16 vCPUs (AMD EPYC)."]}}